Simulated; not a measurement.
{"formula": "CdGeN2", "space_group": "Pna2_1", "property": "phonon spectrum", "method": {"name": "harmonic phonons by finite displacements in r²SCAN", "program": "The DFT code for the forces and phonopy 4.13 for the interpolation, with our own scripts for the force constants and sums", "known_error": "In our tests of r²SCAN on insulators without moments, the highest optical frequency at Γ, without any longitudinal shift, was typically 1.3% from the measured one (91 crystals) and the entropy at 298 K 1.2% (62), with nine in ten within about 6 and 4%, but one soft polar mode was 30% too low."}, "notes": ["The force constants are from frozen waves at 8 distinct wavevectors, on a superlattice that is at least 10 Å across.", "The LO–TO splitting is from Born charges and ε∞ found by perturbation theory with r²SCAN.", "The optical frequencies at Γ are without the shift of the longitudinal modes.", "The sums over the modes are given whether or not the crystal survives to each temperature, and leave out anharmonicity and thermal expansion.", "An instability between the calculated wavevectors could be missed, as could a weak one to a uniform strain.", "The Debye temperature is that of a Debye spectrum with the same mean frequency, and can lie far from the usual one, which rests on the sound waves.", "The dispersion's lines are in the reciprocal axes of the conventional cell, and run from Γ up to the wave that doubles the primitive cell. A point with * is interpolated, which is least sure for the lowest branches, and can make a real mode imaginary. At ζ = 0 the longitudinal modes have their shift for that direction.", "Wavevectors q are in the reciprocal axes of the conventional cell.", "The remaining notes are on the crystal's structure and ground state.", "The gap in r²SCAN is typically 20 to 30% too narrow, by our tests."], "values": {"has_imaginary_modes": false, "highest_frequency_cm-1": 827, "optical_frequencies_at_gamma_cm-1": [89, 93, 97, 107, 116, 117, 118, 128, 130, 159, 168, 181, 184, 187, 240, 241, 280, 291, 306, 306, 311, 388, 396, 399, 414, 440, 440, 460, 470, 518, 533, 537, 560, 564, 590, 608, 622, 722, 731, 741, 758, 772, 781, 798, 806], "highest_longitudinal_frequency_at_gamma_cm-1": 827, "frequencies_at_zone_boundary_cm-1": {"q = (0, 0, 1/2)": [73, 73, 80, 80, 95, 95, 99, 99, 119, 119, 123, 123, 168, 168, 184, 184, 207, 207, 271, 271, 294, 294, 307, 307, 400, 400, 405, 405, 439, 439, 469, 469, 543, 543, 555, 555, 598, 598, 620, 620, 727, 727, 732, 732, 798, 798, 813, 813], "q = (0, 1/2, 0)": [74, 74, 77, 77, 104, 104, 118, 118, 128, 128, 130, 130, 173, 173, 177, 177, 183, 183, 271, 271, 291, 291, 304, 304, 388, 388, 427, 427, 439, 439, 464, 464, 537, 537, 546, 546, 594, 594, 640, 640, 726, 726, 768, 768, 781, 781, 809, 809], "q = (1/2, 0, 0)": [75, 75, 79, 79, 97, 97, 104, 104, 118, 118, 125, 125, 179, 179, 186, 186, 199, 199, 270, 270, 291, 291, 303, 303, 394, 394, 420, 420, 433, 433, 475, 475, 531, 531, 564, 564, 592, 592, 605, 605, 731, 731, 763, 763, 784, 784, 808, 808], "q = (0, 1/2, 1/2)": [84, 84, 93, 93, 98, 98, 107, 107, 117, 117, 132, 132, 170, 170, 181, 181, 224, 224, 246, 246, 296, 296, 304, 304, 380, 380, 421, 421, 430, 430, 474, 474, 540, 540, 566, 566, 594, 594, 629, 629, 726, 726, 738, 738, 801, 801, 810, 810], "q = (1/2, 1/2, 0)": [87, 87, 94, 94, 96, 96, 101, 101, 123, 123, 132, 132, 178, 178, 184, 184, 228, 228, 241, 241, 288, 288, 297, 297, 406, 406, 408, 408, 447, 447, 454, 454, 538, 538, 569, 569, 582, 582, 622, 622, 732, 732, 760, 760, 784, 784, 809, 809], "q = (1/2, 0, 1/2)": [90, 90, 90, 90, 105, 105, 105, 105, 115, 115, 115, 115, 176, 176, 176, 176, 243, 243, 243, 243, 297, 297, 297, 297, 400, 400, 400, 400, 460, 460, 460, 460, 560, 560, 560, 560, 603, 603, 603, 603, 729, 729, 729, 729, 806, 806, 806, 806], "q = (1/2, 1/2, 1/2)": [92, 92, 95, 95, 100, 100, 110, 110, 122, 122, 125, 125, 177, 177, 177, 177, 242, 242, 247, 247, 289, 289, 291, 291, 388, 388, 414, 414, 434, 434, 474, 474, 563, 563, 563, 563, 599, 599, 614, 614, 726, 726, 735, 735, 801, 801, 811, 811]}, "dispersion_cm-1": {"(ζ, 0, 0)": {"ζ = 0": [0, 0, 0, 89, 93, 97, 107, 116, 117, 119, 128, 130, 165, 168, 181, 184, 187, 240, 241, 280, 291, 306, 307, 311, 387, 399, 412, 414, 440, 460, 470, 479, 518, 537, 560, 564, 573, 590, 608, 622, 722, 741, 758, 772, 781, 786, 798, 820], "ζ = 1/4*": [43, 49, 79, 93, 97, 101, 104, 105, 110, 120, 121, 126, 162, 173, 183, 183, 190, 234, 249, 281, 292, 299, 304, 305, 389, 401, 409, 421, 438, 444, 474, 478, 521, 539, 557, 567, 582, 588, 609, 615, 724, 738, 759, 769, 782, 785, 801, 816], "ζ = 1/2": [75, 75, 79, 79, 97, 97, 104, 104, 118, 118, 125, 125, 179, 179, 186, 186, 199, 199, 270, 270, 291, 291, 303, 303, 394, 394, 420, 420, 433, 433, 475, 475, 531, 531, 564, 564, 592, 592, 605, 605, 731, 731, 763, 763, 784, 784, 808, 808]}, "(0, ζ, 0)": {"ζ = 0": [0, 0, 0, 89, 93, 97, 107, 116, 118, 119, 128, 130, 159, 168, 181, 184, 193, 240, 241, 282, 291, 306, 307, 311, 387, 396, 399, 414, 440, 451, 463, 470, 518, 533, 537, 560, 589, 608, 622, 645, 722, 731, 758, 772, 781, 782, 806, 811], "ζ = 1/4*": [41, 41, 74, 92, 94, 106, 109, 113, 117, 123, 125, 129, 165, 172, 182, 184, 186, 208, 259, 282, 285, 302, 306, 306, 384, 395, 415, 418, 437, 451, 462, 468, 526, 536, 538, 557, 590, 601, 630, 644, 723, 729, 761, 771, 781, 782, 807, 810], "ζ = 1/2": [74, 74, 77, 77, 104, 104, 118, 118, 128, 128, 130, 130, 173, 173, 177, 177, 183, 183, 271, 271, 291, 291, 304, 304, 388, 388, 427, 427, 439, 439, 464, 464, 537, 537, 546, 546, 594, 594, 640, 640, 726, 726, 768, 768, 781, 781, 809, 809]}, "(0, 0, ζ)": {"ζ = 0": [0, 0, 0, 89, 93, 97, 107, 116, 117, 119, 128, 130, 159, 173, 184, 185, 187, 240, 241, 280, 291, 306, 306, 311, 387, 396, 399, 440, 440, 447, 460, 470, 518, 533, 560, 564, 590, 608, 614, 622, 722, 731, 741, 758, 781, 798, 806, 827], "ζ = 1/4*": [43, 48, 84, 87, 96, 99, 102, 111, 114, 115, 120, 122, 160, 163, 184, 185, 186, 241, 251, 280, 295, 297, 305, 310, 390, 398, 400, 428, 439, 444, 464, 471, 531, 535, 554, 564, 592, 604, 616, 622, 724, 730, 735, 744, 791, 799, 807, 822], "ζ = 1/2": [73, 73, 80, 80, 95, 95, 99, 99, 119, 119, 123, 123, 168, 168, 184, 184, 207, 207, 271, 271, 294, 294, 307, 307, 400, 400, 405, 405, 439, 439, 469, 469, 543, 543, 555, 555, 598, 598, 620, 620, 727, 727, 732, 732, 798, 798, 813, 813]}}, "density_of_states": {"bin_width_cm-1": 50, "percent_of_modes": [0, 10, 14, 10, 3, 9, 3, 4, 8, 5, 4, 8, 5, 0, 7, 5, 5]}, "mean_frequency_cm-1": 381, "mean_frequency_by_element_cm-1": {"Cd": 127, "Ge": 275, "N": 561}, "debye_temperature_of_the_mean_frequency_K": 731, "widest_gap_cm-1": 77, "branch_groups": [{"branches": 12, "range_cm-1": [0, 139], "kinetic_energy_percent": {"Cd": 84, "Ge": 11}}, {"branches": 12, "range_cm-1": [159, 311], "kinetic_energy_percent": {"Ge": 75, "Cd": 14, "N": 11}}, {"branches": 8, "range_cm-1": [380, 479], "kinetic_energy_percent": {"N": 92}}, {"branches": 8, "range_cm-1": [518, 645], "kinetic_energy_percent": {"N": 90}}, {"branches": 4, "range_cm-1": [722, 772], "kinetic_energy_percent": {"N": 92}}, {"branches": 4, "range_cm-1": [780, 827], "kinetic_energy_percent": {"N": 95}}], "zero_point_energy_meV_per_atom": 70.9, "vibrational_free_energy_meV_per_atom": {"50 K": 71, "100 K": 69, "200 K": 59, "298 K": 42, "600 K": -46, "1000 K": -217}, "vibrational_entropy_J_per_K_mol_atoms": {"50 K": 1.6, "100 K": 5.7, "200 K": 13.5, "298 K": 20.1, "600 K": 34.7, "1000 K": 46.7}, "isochoric_heat_capacity_J_per_K_mol_atoms": {"50 K": 3.7, "100 K": 8.3, "200 K": 14.5, "298 K": 18.4, "600 K": 22.8, "1000 K": 24.1}, "isochoric_specific_heat_at_298_K_J_per_g_K": 0.345, "mean_on_site_force_constant_N_per_m": {"Cd": 139, "Ge": 425, "N": 286}, "rms_displacement_along_one_axis_at_298_K_Å": {"Cd": 0.079, "Ge": 0.058, "N": 0.071}, "rms_displacement_along_one_axis_at_0_K_Å": {"Cd": 0.037, "Ge": 0.033, "N": 0.051}, "rms_displacement_by_axis_at_298_K_Å": {"Cd": {"a": 0.081, "b": 0.076, "c": 0.079}, "Ge": {"a": 0.059, "b": 0.058, "c": 0.058}, "N": {"a": 0.073, "b": 0.069, "c": 0.071}}}, "structure": {"cell": {"a": 5.613, "b": 6.891, "c": 5.425}, "sites": [["Cd", "4a", 0.0789, 0.1236, 0], ["Ge", "4a", 0.0662, 0.6254, 0.0033], ["N", "4a", 0.0475, 0.5928, 0.3435], ["N", "4a", 0.1143, 0.1576, 0.4151]], "relaxed_in": "r²SCAN", "starting_structure": "a calculated one from the Materials Project"}, "ground_state": {"method": "r²SCAN", "program": "dft", "energy_above_hull_meV_per_atom": 0, "magnetic_order": "none"}, "notes_on_the_results": {"notes": ["The zone's boundary is listed only where a wave doubles the cell. The softest mode there has 76% of its kinetic energy on Cd and 16% on Ge, and moves the atoms mostly along a. Cd moves furthest."]}, "run_times": {"this_property": ["r²SCAN single point (16 atoms, 128 k-points): 34 s on 4 vCPUs (AMD EPYC).", "r²SCAN single point, 108 runs: from 12 s (16 atoms, 128 k-points) to 44 s (32 atoms, 64 k-points) on 16 vCPUs (AMD EPYC), summing to 46 min.", "r²SCAN DFPT permittivity and Born charges with their ground state (16 atoms, 120 k-points, further k-points of its own for the field's response): 84 s on 16 vCPUs (AMD EPYC).", "phonopy, phonon spectrum and thermal properties from given force constants (16 atoms): 4 s on 4 vCPUs (AMD EPYC).", "phonopy, phonon density of states from given force constants (16 atoms): 2 s on 4 vCPUs (AMD EPYC).", "phonopy, phonon dispersion from given force constants (16 atoms): 2 s on 4 vCPUs (AMD EPYC).", "Together these used 13 vCPU-hours."]}}